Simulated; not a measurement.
{"formula": "La4Rh3Pt", "space_group": "Pmm2", "property": "Bader charges", "method": {"name": "r²SCAN, with Bader's analysis of the density", "program": "our DFT code", "known_error": "In our tests on over 100 crystals, our DFT code's and VASP's mean charges of an element differed by 0.01 e in the median, and by about 0.3 e at most, in perchlorates, where our DFT code's match a calculation with all the electrons."}, "notes": ["Sites are numbered by element in the order of the structure's list, and are given only where an element's atoms differ by 0.05 e or more.", "A Bader charge is not an oxidation state: in a salt it's usually smaller, and in an alloy it also counts how the atoms share the space.", "Our own script averages the atoms' charges, and gives any maximum of the density on a bond between two like atoms of a non-metal or metalloid to those atoms.", "Electrons between the atoms, as in an electride, count as an atom's unless the density has a maximum there.", "The values leave out spin–orbit coupling."], "structure": {"cell": {"a": 3.997, "b": 4.255, "c": 11.303}, "sites": [["La", "1a", 0, 0, 0], ["La", "1b", 0, 0.5, 0.2816], ["La", "1c", 0.5, 0, 0.5024], ["La", "1d", 0.5, 0.5, 0.7722], ["Rh", "1a", 0, 0, 0.7334], ["Rh", "1b", 0, 0.5, 0.5495], ["Rh", "1c", 0.5, 0, 0.2324], ["Pt", "1d", 0.5, 0.5, 0.0546]], "relaxed_in": "r²SCAN", "starting_structure": "a calculated one from the Alexandria database"}, "values": {"mean_charges_e": {"La": 1.34, "Rh": -1.3, "Pt": -1.47}, "charges_of_unlike_sites_e": {"La1": 1.44, "La2": 1.32, "La3": 1.29, "La4": 1.33, "Rh1": -1.34, "Rh2": -1.33, "Rh3": -1.23}, "mean_basin_volumes_Å3": {"La": 22.0, "Rh": 25.5, "Pt": 27.7}}, "ground_state": {"method": "r²SCAN", "program": "our DFT code", "energy_above_hull_meV_per_atom": 24, "magnetic_order": "none"}, "run_times": {"this_property": ["Our DFT code, r²SCAN single point with Bader charges (8 atoms, 432 k-points): 31 s on 4 vCPUs (AMD EPYC)."]}}